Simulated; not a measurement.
{"formula": "RbMnRuCl6", "space_group": "P312", "property": "effective masses", "method": {"name": "r²SCAN+U+rVV10 without spin–orbit coupling or phonons, as the bare bands' conductivity masses, averaged over each edge's carriers at 300 K", "program": "The DFT code and BoltzTraP2 26.3.1"}, "notes": ["A carrier's mass is the harmonic mean over directions.", "The distance to the next band is the least at one k-point, among the states within 0.1 eV of the edge.", "The masses are averaged over magnetic domains.", "A density-of-states mass is that of one band with both spins which would hold as many carriers.", "The moments are held in their order, which a real crystal may have lost at 300 K. Another order, even of nearly the same energy, can halve or double a heavy mass.", "These masses can depend strongly on the U, and with the same U two codes differed by a quarter in one of our tests. Real carriers in such a crystal may hop as small polarons, which are left out.", "The remaining notes are on the crystal's structure and ground state.", "r²SCAN+U+rVV10 can choose the wrong magnetic order, or give one to a crystal that really has none."], "caution": "Some of these results are doubtful; see the notes after them.", "values": {"electron_mass_mₑ": 5.4, "electron_masses_by_direction_mₑ": {"in the ab plane": 3.8, "along c": 39}, "electron_density_of_states_mass_mₑ": 3.3, "effective_density_of_conduction_states_at_300_K_per_cm3": 1.5e+20, "conduction_bottom_at": "M", "distance_to_the_next_conduction_band_of_its_spin_eV": 1.55, "distance_to_the_conduction_bottom_of_the_other_spin_eV": 1.42, "hole_mass_mₑ": 8.8, "hole_masses_by_direction_mₑ": {"in the ab plane": 7.6, "along c": 13}, "hole_density_of_states_mass_mₑ": 6.9, "effective_density_of_valence_states_at_300_K_per_cm3": 4.5e+20, "valence_top_at": "L", "distance_to_the_next_valence_band_of_its_spin_eV": 0.01, "distance_to_the_valence_top_of_the_other_spin_eV": 0.36}, "structure": {"cell": {"a": 6.338, "c": 7.273}, "sites": [["Rb", "1a", 0, 0, 0], ["Mn", "1d", "1/3", "2/3", 0.5], ["Ru", "1f", "2/3", "1/3", 0.5], ["Cl", "6l", 0.3748, 0.0188, 0.6906]], "relaxed_in": "r²SCAN+U+rVV10 (U = 1.7 eV on Mn)", "starting_structure": "a calculated one from the Alexandria database"}, "ground_state": {"method": "r²SCAN+U+rVV10", "program": "dft", "energy_above_hull_meV_per_atom": 46, "magnetic_order": "ferrimagnetic"}, "notes_on_the_results": {"notes": ["The gap of these bands, 0.48 eV, is well under HSE06's, 1.94, but HSE06 can overstate the gaps of such compounds, so either may be the nearer.", "The real crystal may be a metal, without these band edges.", "The remaining notes are on the crystal's structure and ground state.", "A distortion to a lower symmetry strains the crystal by up to 0.4% and shifts atoms by up to 0.02 Å, which is averaged out in the structure that is given.", "The crystal has moments on Ru, which has no U, and in our tests on such compounds the gap in r²SCAN+U+rVV10 was typically a third of HSE06's.", "The ground state leaves out spin–orbit coupling, which is strong on Ru, and can change or remove the moments, and with them the order and any gap."], "on_the_method": {"known_error": "We have no test on magnets or on bands as narrow as its electrons' and holes', whose masses depend strongly on the functional and the U, and whose real carriers often hop as small polarons."}}, "run_times": {"this_property": ["r²SCAN+U+rVV10 single point with band energies, 5 runs (9 atoms, 144 k-points, spin-polarised): from 31 s (bands at 57 k-points) to 76 s (bands at 320 k-points) on 16 vCPUs (Intel Xeon), summing to 4.6 min.", "BoltzTraP2, band interpolation and Boltzmann transport (9 atoms, 5 bands, 386 irreducible k-points): 4 s on 4 vCPUs (AMD EPYC).", "Together these used 74 vCPU-minutes."]}}